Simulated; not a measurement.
{"material": "amorphous SiO₂/largely crystalline HfO₂ with an oxide layer of 50% Ba and 50% Ca", "family": "dipole layers between amorphous silica and largely crystalline hafnia", "design": {"dopant": "Ca", "codopant": "Ba", "share": 50}, "added_cations_1e14_per_cm2": {"Ba": 3.63, "Ca": 3.63}, "method": "Learned potentials made this structure. NEP89 quenched the two films, and PET-MAD relaxed them, and then, with every mass set to 25 u, melted the middle of the stack at 5000 K, held it at 3200 K for 4.5 ps, cooled it to 1400 K in 9 ps and then to 100 K, and relaxed it. r²SCAN at 500 eV (PAW, Γ point, dipole correction) then relaxed it for up to 12 steps, towards 0.12 eV/Å. Atoms tagged 0 stayed where the potentials put them, and those tagged 2 moved as one body. The undoped stacks' and crystalline oxides' values were calculated beforehand in the DFT code, with the same PAW files. A threshold shift is the vacuum step of a blank, which is the same stack with a layer of HfO₂, less this stack's.", "check_against_measurements": "This method missed its check: for six elements, differences between mean shifts were 0.32 V off, where 0.25 was allowed and predicting no change gives 0.44. That supports a large change's direction, and not its size. The other quantities are unchecked. No measured shift was compared for Ba. No measured shift was compared for Ca.", "limits": "There is no silicon channel, gate metal or fixed charge, and the layer was put at the interface by hand. The potentials have no explicit long-range electrostatics. PET-MAD's energies favour large dipoles more than r²SCAN's do, so it probably exaggerates differences between layers. The slab's free faces can set its gap. The melt's height is fixed by an assumed volume for each oxide, which the added thickness mostly repeats.", "note": "This is one small glass. Its step scatters from glass to glass by 0.6 to 1.2 V, depending on the layer, so only the mean of many is a prediction. A state's shares are as the DFT code divides it among the atoms, and another division would give other shares.", "zero_of_the_shifts": "The blank only adds HfO₂ to HfO₂, which should shift nothing, yet its vacuum step lies 0.26 ± 0.05 V from that of the stack with no layer, for an unknown cause. So the zero of these shifts is unsure by about that much, and those from the blank were mostly more negative than the measured ones.", "threshold_shift_of_all_cells_V": {"mean": -1.093, "standard_error": 0.077, "cells": 128, "mean_from_the_stack_with_no_layer": -0.828}, "r2SCAN": {"vacuum_step_hafnia_less_silica_eV": 0.958, "slab_gap_eV": 4.237, "highest_filled_state_shares": {"Si": 0.02, "O": 0.93, "Hf": 0.0, "Ca": 0.04, "Ba": 0.01}, "lowest_empty_state_shares": {"Si": 0.22, "O": 0.69, "Hf": 0.01, "Ca": 0.04, "Ba": 0.04}, "threshold_shift_V": -1.354, "largest_force_left_eV_per_angstrom": 0.116, "dopants": {"Ba": {"effective_coordination_number": 6.28, "oxygen_bond_angstrom": 2.775, "share_of_its_oxygens_on_Si": 0.78, "share_of_its_oxygens_on_Hf": 0.39}, "Ca": {"effective_coordination_number": 4.52, "oxygen_bond_angstrom": 2.366, "share_of_its_oxygens_on_Si": 0.76, "share_of_its_oxygens_on_Hf": 0.35}}, "Si_O_Si_bridges": 40, "oxygens_on_one_Si": 16, "O_O_bonds": 0}, "structure_from_the_learned_potentials": {"cell_angstrom": [10.5, 10.5, 30.0], "elements": "Si O O Si Si Si Si O O Si Si O Si O O O O O O Si O O Si O O O O Si O Si O Si O O O O O O Si O O O Si O Si O Si Si O Si O Si Si O O Si O O O O O O O Si O Si O O O O O O O O O O Hf O O O O O O Hf Hf O Hf Hf Hf Hf O Hf O O Hf Hf Hf O O O O O O Hf Hf O O O O O O O Hf O O Hf O O O O O Hf O Hf O O O O O O O Hf O Hf O Hf Hf O O O Hf O Hf Hf Ca Ba O Ca O O O O Ca Ca Ba O Ba O O Ba", "tags": "1110011111001010100011011001101010001010101110000111001010011011011101011112112112111111121112112111212211211121221112212111221212211211211122111111111111111111", "positions_angstrom": [[5.126, 6.477, 15.02], [4.418, 4.346, 10.5], [4.919, 0.778, 11.99], [3.596, 3.694, 6.523], [5.059, 10.08, 8.343], [0.354, 7.792, 16.619], [2.004, 9.261, 12.125], [9.617, 10.336, 12.171], [9.033, 4.326, 13.397], [8.059, 1.232, 14.275], [6.963, 6.134, 8.11], [6.933, 4.547, 8.401], [9.944, 9.451, 10.904], [4.485, 0.013, 5.133], [5.149, 7.256, 16.47], [4.47, 0.942, 7.647], [2.142, 5.767, 10.596], [0.477, 1.61, 7.79], [4.698, 9.013, 7.195], [1.615, 8.083, 6.982], [7.219, 2.207, 15.322], [10.328, 5.933, 9.222], [4.222, 6.594, 6.476], [2.755, 4.082, 12.536], [8.065, 3.731, 10.702], [10.227, 4.294, 7.132], [6.672, 10.283, 8.51], [4.772, 7.668, 12.414], [2.34, 0.211, 11.424], [5.058, 1.201, 6.13], [1.761, 4.822, 16.9], [3.952, 9.093, 5.731], [10.037, 10.431, 9.613], [4.401, 7.62, 5.195], [2.312, 8.982, 5.773], [0.42, 6.954, 6.91], [3.462, 8.521, 12.012], [8.428, 6.353, 7.408], [4.402, 3.109, 9.481], [5.656, 6.439, 7.218], [4.376, 6.152, 12.103], [4.059, 3.789, 8.071], [3.833, 0.592, 10.851], [3.436, 1.938, 10.009], [7.294, 3.286, 9.348], [4.502, 2.638, 5.679], [7.608, 0.792, 7.611], [0.862, 3.185, 7.607], [8.03, 2.126, 8.482], [7.491, 7.357, 10.894], [0.82, 8.586, 11.183], [0.85, 4.975, 10.034], [9.959, 5.845, 7.649], [2.048, 3.235, 6.507], [8.592, 8.526, 10.697], [10.395, 0.1, 8.044], [6.858, 6.98, 9.469], [1.39, 3.783, 9.034], [3.802, 5.15, 5.875], [4.354, 9.937, 9.772], [5.022, 7.795, 13.998], [8.996, 0.065, 7.182], [10.455, 4.483, 11.308], [3.348, 5.07, 11.461], [0.916, 9.347, 7.783], [8.866, 4.635, 11.846], [5.904, 2.524, 9.679], [6.218, 8.062, 11.701], [6.688, 1.162, 6.295], [4.467, 2.032, 15.582], [2.917, 7.122, 7.391], [8.2, 6.13, 11.648], [1.42, 1.029, 20.541], [1.363, 3.798, 20.148], [0.841, 8.554, 20.18], [6.761, 0.272, 24.867], [6.109, 1.507, 16.882], [9.103, 9.986, 20.141], [8.691, 6.049, 23.227], [3.687, 7.51, 21.387], [9.588, 3.894, 17.646], [9.955, 4.008, 22.486], [6.286, 5.438, 14.708], [7.492, 0.666, 19.867], [9.448, 8.282, 19.055], [9.593, 5.236, 19.978], [2.913, 3.009, 16.491], [8.228, 3.868, 19.149], [0.178, 2.36, 21.401], [5.289, 5.849, 23.737], [2.15, 6.47, 18.944], [5.57, 2.384, 22.048], [6.599, 8.172, 20.876], [3.602, 9.44, 23.695], [5.915, 8.772, 17.861], [10.291, 5.915, 21.908], [7.628, 7.627, 22.521], [4.488, 1.984, 18.129], [5.898, 10.324, 19.108], [3.073, 9.743, 18.254], [6.673, 4.85, 24.711], [4.138, 5.002, 20.23], [0.393, 7.55, 22.991], [5.521, 9.891, 23.677], [2.774, 8.388, 19.737], [9.191, 7.548, 21.054], [7.435, 2.715, 22.778], [6.363, 5.942, 22.101], [6.598, 2.569, 20.173], [3.474, 10.13, 20.8], [2.013, 2.512, 22.612], [7.914, 1.055, 17.953], [2.765, 0.584, 22.44], [6.087, 7.919, 23.847], [10.291, 6.786, 17.826], [3.332, 6.306, 17.24], [4.009, 2.42, 20.629], [6.406, 0.304, 22.06], [4.647, 4.136, 22.714], [6.776, 3.462, 17.652], [3.535, 6.58, 24.239], [2.868, 4.1, 21.583], [6.645, 5.238, 19.451], [3.022, 0.986, 19.236], [8.57, 9.306, 23.138], [9.914, 0.84, 22.582], [10.161, 7.399, 15.232], [8.926, 2.436, 24.816], [4.181, 4.494, 17.479], [1.862, 5.675, 22.205], [4.482, 1.326, 23.263], [0.667, 5.012, 18.598], [1.859, 1.772, 17.676], [8.203, 0.964, 23.698], [1.771, 2.854, 14.951], [10.224, 9.318, 21.905], [8.327, 4.091, 23.912], [10.352, 9.231, 17.281], [9.147, 2.309, 20.084], [7.714, 8.122, 18.152], [2.485, 7.708, 22.995], [1.48, 9.639, 22.743], [5.165, 3.72, 19.042], [5.486, 6.613, 20.422], [10.084, 1.315, 17.179], [5.32, 3.098, 13.358], [5.716, 10.092, 16.417], [7.094, 10.481, 11.949], [4.511, 7.511, 18.791], [1.523, 9.484, 13.622], [7.577, 10.187, 14.141], [1.978, 7.693, 16.442], [9.691, 9.368, 14.261], [7.993, 4.372, 15.648], [0.606, 2.05, 12.838], [3.649, 5.789, 15.137], [3.302, 9.937, 15.494], [9.596, 1.175, 14.886], [7.751, 1.903, 12.838], [1.207, 5.385, 14.286]]}, "structure_after_r2SCAN": {"cell_angstrom": [10.5, 10.5, 30.0], "elements": "Si O O Si Si Si Si O O Si Si O Si O O O O O O Si O O Si O O O O Si O Si O Si O O O O O O Si O O O Si O Si O Si Si O Si O Si Si O O Si O O O O O O O Si O Si O O O O O O O O O O Hf O O O O O O Hf Hf O Hf Hf Hf Hf O Hf O O Hf Hf Hf O O O O O O Hf Hf O O O O O O O Hf O O Hf O O O O O Hf O Hf O O O O O O O Hf O Hf O Hf Hf O O O Hf O Hf Hf Ca Ba O Ca O O O O Ca Ca Ba O Ba O O Ba", "tags": "1110011111001010100011011001101010001010101110000111001010011011011101011112112112111111121112112111212211211121221112212111221212211211211122111111111111111111", "positions_angstrom": [[4.926, 6.447, 15.161], [4.3, 4.267, 10.554], [4.819, 0.796, 11.991], [3.596, 3.694, 6.523], [5.059, 10.08, 8.343], [0.105, 7.737, 16.767], [1.917, 9.209, 12.13], [9.509, 10.372, 12.182], [8.957, 4.304, 13.4], [7.9, 1.179, 14.408], [6.963, 6.134, 8.11], [6.933, 4.547, 8.401], [9.836, 9.462, 10.929], [4.485, 0.013, 5.133], [4.862, 7.273, 16.583], [4.47, 0.942, 7.647], [2.072, 5.729, 10.662], [0.477, 1.61, 7.79], [4.698, 9.013, 7.195], [1.615, 8.083, 6.982], [7.049, 2.107, 15.482], [10.323, 5.926, 9.219], [4.222, 6.594, 6.476], [2.596, 3.978, 12.583], [7.978, 3.68, 10.726], [10.227, 4.294, 7.132], [6.672, 10.283, 8.51], [4.644, 7.556, 12.486], [2.282, 0.131, 11.39], [5.058, 1.201, 6.13], [1.531, 4.735, 17.041], [3.952, 9.093, 5.731], [9.982, 10.391, 9.6], [4.401, 7.62, 5.195], [2.312, 8.982, 5.773], [0.42, 6.954, 6.91], [3.344, 8.4, 12.019], [8.428, 6.353, 7.408], [4.342, 3.077, 9.487], [5.656, 6.439, 7.218], [4.265, 6.022, 12.227], [4.059, 3.789, 8.071], [3.763, 0.559, 10.835], [3.373, 1.878, 9.946], [7.251, 3.269, 9.343], [4.502, 2.638, 5.679], [7.608, 0.792, 7.611], [0.862, 3.185, 7.607], [8.03, 2.126, 8.482], [7.393, 7.337, 10.923], [0.691, 8.568, 11.213], [0.801, 4.942, 10.054], [9.959, 5.845, 7.649], [2.048, 3.235, 6.507], [8.456, 8.551, 10.77], [10.395, 0.1, 8.044], [6.827, 6.991, 9.459], [1.39, 3.783, 9.034], [3.802, 5.15, 5.875], [4.346, 9.914, 9.768], [4.847, 7.719, 14.074], [8.996, 0.065, 7.182], [10.361, 4.42, 11.273], [3.232, 4.971, 11.538], [0.916, 9.347, 7.783], [8.789, 4.597, 11.849], [5.854, 2.513, 9.638], [6.088, 7.938, 11.753], [6.688, 1.162, 6.295], [4.275, 1.972, 15.722], [2.917, 7.122, 7.391], [8.132, 6.096, 11.624], [1.18, 0.964, 20.69], [1.104, 3.734, 20.309], [0.598, 8.459, 20.343], [6.51, 0.187, 25.029], [5.884, 1.448, 17.041], [8.856, 9.894, 20.298], [8.44, 5.963, 23.388], [3.436, 7.426, 21.54], [9.339, 3.812, 17.794], [9.704, 3.923, 22.647], [6.125, 5.432, 14.905], [7.246, 0.587, 20.052], [9.198, 8.177, 19.24], [9.34, 5.17, 20.11], [2.694, 2.924, 16.653], [7.983, 3.782, 19.309], [-0.074, 2.274, 21.574], [5.037, 5.763, 23.898], [1.902, 6.393, 19.076], [5.312, 2.307, 22.218], [6.354, 8.085, 21.017], [3.35, 9.355, 23.856], [5.671, 8.723, 18.04], [10.042, 5.83, 22.081], [7.376, 7.541, 22.682], [4.232, 1.919, 18.264], [5.634, 10.28, 19.271], [2.84, 9.656, 18.401], [6.422, 4.765, 24.872], [3.884, 4.912, 20.385], [0.142, 7.464, 23.152], [5.27, 9.806, 23.838], [2.528, 8.308, 19.894], [8.942, 7.459, 21.222], [7.184, 2.63, 22.939], [6.101, 5.861, 22.254], [6.35, 2.496, 20.333], [3.215, 10.041, 20.951], [1.762, 2.426, 22.773], [7.67, 0.99, 18.135], [2.514, 0.498, 22.601], [5.835, 7.834, 24.008], [10.039, 6.706, 17.947], [3.101, 6.235, 17.393], [3.758, 2.328, 20.792], [6.155, 0.219, 22.221], [4.396, 4.05, 22.875], [6.532, 3.386, 17.8], [3.283, 6.495, 24.4], [2.614, 4.018, 21.749], [6.394, 5.154, 19.605], [2.788, 0.904, 19.393], [8.318, 9.221, 23.3], [9.662, 0.755, 22.744], [9.94, 7.39, 15.349], [8.674, 2.35, 24.978], [3.947, 4.428, 17.625], [1.61, 5.589, 22.366], [4.23, 1.241, 23.425], [0.426, 4.931, 18.744], [1.618, 1.702, 17.828], [7.952, 0.879, 23.859], [1.605, 2.802, 15.07], [9.976, 9.236, 22.078], [8.076, 4.006, 24.073], [10.138, 9.162, 17.459], [8.895, 2.226, 20.256], [7.475, 8.096, 18.295], [2.233, 7.622, 23.156], [1.228, 9.553, 22.904], [4.918, 3.647, 19.199], [5.234, 6.522, 20.585], [9.842, 1.208, 17.363], [5.143, 3.067, 13.549], [5.515, 10.033, 16.576], [6.983, 10.491, 12.032], [4.271, 7.423, 18.938], [1.434, 9.457, 13.627], [7.451, 10.129, 14.202], [1.729, 7.589, 16.569], [9.578, 9.341, 14.31], [7.796, 4.292, 15.84], [0.486, 2.027, 12.954], [3.472, 5.715, 15.258], [3.123, 9.795, 15.658], [9.437, 1.113, 15.004], [7.571, 1.892, 12.993], [1.042, 5.356, 14.438]]}, "run_times": ["melt and quench of 2 cells with the learned potential PET-MAD, 64 runs (160 atoms): 1,966 to 6,242 s each on 4 vCPUs (AMD EPYC, Intel Xeon).", "r²SCAN relaxation, 128 runs (160 atoms): 118 to 1,112 s each on 16 vCPUs (AMD EPYC, Intel Xeon).", "HSE06 single point, 4 runs (160 atoms): 519 to 1,405 s each on 16 vCPUs (AMD EPYC, Intel Xeon)."]}